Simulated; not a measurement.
{"formula": "Y2IrCu", "space_group": "P4/mmm", "property": "electric field gradients and quadrupole couplings", "method": {"name": "r²SCAN", "program": "dft", "known_error": "In our tests on 74 crystals, 83 quadrupole couplings of various elements lay typically 10% from the measured ones, and within 25% four times in five, though small ones can be far off."}, "notes": ["Spin–orbit coupling is left out, which can move the gradients at and beside Ir. In our tests it moved some heavy elements' by next to nothing, and Bi's in Bi₂Se₃ by over half."], "caution": "Some of these results are doubtful; see the notes after them.", "values": {"sites": null}, "structure": {"cell": {"a": 4.857, "c": 3.431}, "sites": [["Y", "2e", 0, 0.5, 0.5], ["Ir", "1a", 0, 0, 0], ["Cu", "1c", 0.5, 0.5, 0]], "relaxed_in": "r²SCAN", "starting_structure": "a calculated one from the Open Quantum Materials Database"}, "ground_state": {"method": "r²SCAN", "program": "dft", "energy_above_hull_meV_per_atom": 60, "magnetic_order": "none"}, "notes_on_the_results": {"notes": ["The gradients are for atoms at rest. Vzz is the tensor's principal value of largest size, in 10²¹ V/m², and η its asymmetry. C_Q is the size of eQVzz/h, for ¹⁹¹Ir, which has spin 3/2 and Q = +816 mb (Stone, IAEA, INDC(NDS)-0833, 2021). None is given as a value, since a gradient at Ir didn't settle.", "The gradient at Ir didn't settle, since its Vzz of about +0.03 changes by 0.06 on a coarser mesh of k-points.", "Vzz at other sites: Y +4.71 (with η = 0.89, so of unsure sign), Cu −0.26.", "At another element's site that isn't called unsure, a coarser mesh of k-points may change the gradient by up to a quarter, or by 0.04 × 10²¹ V/m² where it is small.", "The remaining notes are on the crystal's structure and ground state.", "The crystal lies 60 meV per atom above another structure of this formula, one from Alexandria in space group P2_1/m."]}, "run_times": {"this_property": ["r²SCAN single point with electric field gradients (4 atoms, 12,716 k-points, 800 eV cutoff): 95 s on 16 vCPUs (Intel Xeon).", "r²SCAN single point with electric field gradients (4 atoms, 4,608 k-points, 800 eV cutoff): 1.7 min on 4 vCPUs (Intel Xeon).", "Together these used 32 vCPU-minutes."]}}